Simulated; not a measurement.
{"formula": "EuZn2P2", "space_group": "P-3m1", "property": "magnetic ground state among collinear orders", "method": {"name": "r²SCAN", "program": "dft", "known_error": "On compounds whose moments are Eu's in our tests, it told rightly whether a magnet has a net moment or is an antiferromagnet in 40 of 65, gave a net moment to 25 of the 51 antiferromagnets, and gave moments to all 6 that have no magnetic order. Its competing phases and elements may have used one too. Put on one zero, their energies agreed within 0.13 meV per atom in nine of ten, but about one magnetic run in fifty ended in another state."}, "notes": ["The moments are spins alone, and a site's is that within a sphere whose radius is about 0.4 of its atom's shortest bond.", "The polarisation is averaged over about 0.1 eV.", "r²SCAN can make the volume of a compound of divalent Eu 5% too small.", "r²SCAN can choose the wrong magnetic order in a metal."], "caution": "Some of these results are doubtful; see the notes after them.", "values": {"magnetic_order": "ferromagnetic", "kind_of_order_is_decided_in_this_method": false, "net_moment_μB_per_formula_unit": 7.0, "magnetisation_T": 0.83, "site_moments_μB": {"Eu": 6.79}, "spin_polarisation_at_fermi_level_percent": 100, "whole_band_gap_of_the_insulating_spin_eV": 1.14, "list_of_orders": [{"order": "parallel spins", "energy_meV_per_magnetic_atom": 0}, {"order": "spins opposed in none of the Eu–Eu pairs at 4.06 Å, all at 6.89 Å and none at 7.03 Å", "energy_meV_per_magnetic_atom": 4.0}, {"order": "spins opposed in 1/3 of the Eu–Eu pairs at 4.06 Å, none at 6.89 Å and 2/3 at 7.03 Å", "energy_meV_per_magnetic_atom": 15.7}, {"order": "spins opposed in 2/3 of the Eu–Eu pairs at 4.06 Å, none at 6.89 Å and 2/3 at 7.03 Å", "energy_meV_per_magnetic_atom": 23}]}, "measured": ["The measured magnetic order is antiferromagnetic, in an A-type pattern, at 2 K, by magnetisation measurements, on a single crystal (Berry et al., arXiv:2203.12739, 2022).", "A real order can be non-collinear, or repeat over a longer distance than any of the few arrangements that are calculated.", "Measured: saturation moment per atom 1.4 μB (trigonal anti-La2O3 (CaAl2Si2) type, single crystal, in a saturating field, magnetisation versus field).", "Measured: saturation moment per atom 1.36 μB (trigonal CaAl2Si2-type, single crystal, 2 K, SQUID magnetisation isotherm)."], "structure": {"cell": {"a": 4.059, "c": 6.89}, "sites": [["Eu", "1a", 0, 0, 0], ["Zn", "2d", "1/3", "2/3", 0.3666], ["P", "2d", "1/3", "2/3", 0.7306]], "relaxed_in": "r²SCAN", "starting_structure": "a calculated one from the Materials Project"}, "ground_state": {"method": "r²SCAN", "program": "dft", "energy_above_hull_meV_per_atom": 0}, "notes_on_the_results": {"notes": ["By their coarse meshes of k-points, the list's energies can be several meV off.", "The magnetic order is undecided, since the lowest states are too close to rank with confidence. One of them has opposed spins and no net moment, and the values are for another.", "This is the lowest state found from seven collinear starts. The list's distances and energies, per Eu, are from rougher runs with fewer k-points, on the structure relaxed from parallel spins. With the full k-points, and relaxed only where that promised a gain, the best other state lies 3.6 meV per Eu higher. The list leaves out further states, from +23 up.", "It is a half-metal, with its gap in the minority spin. r²SCAN puts europium's filled 4f states too high, which often closes a gap, and then makes its magnetic order and spin polarisation unreliable. In that functional the crystal's electrons nearly fill whole bands, so the real one may well be a semiconductor."]}}